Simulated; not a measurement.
{"formula": "KNiGa2(PO4)3·2H2O", "space_group": "C2/c", "property": "effective masses", "method": {"name": "r²SCAN+U without spin–orbit coupling or phonons, as the bare bands' conductivity masses, averaged over each edge's carriers at 300 K", "program": "The DFT code and BoltzTraP2 26.3.1"}, "notes": ["A carrier's mass is the harmonic mean over directions.", "The distance to the next band is the least at one k-point, among the states within 0.1 eV of the edge.", "A density-of-states mass is that of one band with both spins which would hold as many carriers.", "The moments are held in their order, which a real crystal may have lost at 300 K. Another order, even of nearly the same energy, can halve or double a heavy mass.", "Values are capped at 50 mₑ. A heavier mass is only rough, and the interpolation's noise can make it far too light.", "These masses can depend strongly on the U, and with the same U two codes differed by a quarter in one of our tests. Real carriers in such a crystal may hop as small polarons, which are left out.", "Coordinates of k are in the reciprocal axes of the conventional cell.", "The remaining notes are on the crystal's structure and ground state.", "In our tests on oxides of divalent Mn or Ni, the gap in r²SCAN with a U was mostly too narrow, by up to 1.8 eV.", "r²SCAN+U can choose the wrong magnetic order, or give one to a crystal that really has none."], "caution": "Some of these results are doubtful; see the notes after them.", "values": {"electron_mass_mₑ": "over 50", "electron_masses_by_direction_mₑ": {"at 4° from [10−1]": 37, "at 24° from the normal to the ab plane": "over 50", "along b": "over 50"}, "electron_density_of_states_mass_mₑ": 18, "effective_density_of_conduction_states_at_300_K_per_cm3": 1.8e+21, "conduction_bottom_at": "zone-boundary point k = (0.5, 0.5, −0.5)", "distance_to_the_next_conduction_band_of_its_spin_eV": 0.0, "distance_to_the_conduction_bottom_of_the_other_spin_eV": 0.18, "hole_mass_mₑ": 5.8, "hole_masses_by_direction_mₑ": {"at 12° from a": 3.2, "along b": 7.5, "at 12° from the normal to the ab plane": 14}, "hole_density_of_states_mass_mₑ": 3.6, "effective_density_of_valence_states_at_300_K_per_cm3": 1.7e+20, "valence_top_at": "Γ", "distance_to_the_next_valence_band_of_its_spin_eV": 0.0, "distance_to_the_valence_top_of_the_other_spin_eV": 0.14}, "structure": {"cell": {"a": 13.237, "b": 10.138, "c": 8.839, "beta": 107.56}, "sites": [["K", "4e", 0, 0.1356, 0.25], ["Ni", "4e", 0, 0.7748, 0.25], ["Ga", "8f", 0.172, 0.4248, 0.5687], ["H", "8f", 0.1403, 0.2763, 0.0462], ["H", "8f", 0.1436, 0.128, 0.9975], ["P", "4e", 0, 0.5014, 0.25], ["P", "8f", 0.2095, 0.1265, 0.6806], ["O", "8f", 0.0576, 0.4086, 0.3852], ["O", "8f", 0.0737, 0.4007, 0.7004], ["O", "8f", 0.099, 0.1005, 0.6905], ["O", "8f", 0.0966, 0.2037, 0.9878], ["O", "8f", 0.2049, 0.4098, 0.1606], ["O", "8f", 0.2243, 0.0426, 0.5433], ["O", "8f", 0.2372, 0.2716, 0.6591]], "relaxed_in": "r²SCAN+U (U = 2.4 eV on Ni)", "starting_structure": "a measured one from the Crystallography Open Database"}, "ground_state": {"method": "r²SCAN+U", "program": "dft", "energy_above_hull_meV_per_atom": 0, "magnetic_order": "ferromagnetic", "kind_of_order_is_decided_in_this_method": false}, "notes_on_the_results": {"notes": ["Electrons, whose edge lies at the zone-boundary point k = (0.5, 0.5, −0.5): 37.4 mₑ at 4° from [10−1], 190 at 24° from the normal to the ab plane and 330 along b, with a harmonic mean of 86. Their density-of-states mass, that of one band with both spins which would hold as many carriers as all their valleys do, is 17.5 mₑ. At the edge's own wavevector, the next band of its spin lies 0.03 eV higher. Among the states within 0.1 eV of the edge, that vertical distance falls to zero. The other spin's edge lies about 0.18 eV higher.", "A check of the slopes at some points suggests that the interpolation makes the electrons about 10% too heavy.", "The remaining notes are on the crystal's structure and ground state.", "The magnetic order is undecided, since the lowest states are too close to rank with confidence.", "The gap depends on the order: in r²SCAN+U and on the same k-points, another state, with opposed spins and no net moment, has a gap that is 0.06 eV wider."], "on_the_method": {"known_error": "We have no test on magnets or on bands as narrow as its electrons' and holes', whose masses depend strongly on the functional and the U, and whose real carriers often hop as small polarons."}}, "run_times": {"this_property": ["r²SCAN+U single point with band energies, 8 runs (50 atoms, 84 k-points, spin-polarised): from 40 s (bands at 1 k-point) to 2.9 min (bands at 160 k-points) on 16 vCPUs (AMD EPYC), summing to 16 min.", "BoltzTraP2, band interpolation and Boltzmann transport (50 atoms, 19 bands, 219 irreducible k-points): 8 s on 4 vCPUs (AMD EPYC).", "Together these used 4.2 vCPU-hours."]}}